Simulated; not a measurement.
{"formula": "HoNiGe", "space_group": "Pnma", "property": "optical response and colour of a metal", "method": {"name": "r²SCAN", "program": "our DFT code", "known_error": "In our tests on 21 metals, its reflectance near 633 nm missed the measured one by 4 percentage points in the median, but by 19 to 28 in copper, TiN and AuAl₂, and in an earlier test by 38 in VN."}, "notes": ["The spectrum is that of independent particles, without local fields or spin–orbit coupling. The free electrons' damping isn't calculated, but taken as 0.1 eV. The transitions between bands are smeared by 0.1 eV, and their lifetimes, which would smooth peaks and dips, are left out.", "A reflectance is a flat surface's at normal incidence, and the colour is that of its mirror reflection in daylight. They and ε are means over polarisations. The film is free-standing and has that mean ε, and the sunlight is AM1.5G. The sphere is far smaller than the wavelength, and a value for a range is a mean over photon energy.", "The 4f electrons of Ho are held in the core, so every transition from or to them is missing.", "The lowest plasmon is taken as the first energy at which ε₁ rises through zero with an ε₂ under 2, or under 5 if that zero is sharp. The strongest peak of energy loss can lie far higher. Over 8 eV ε₁ often grazes zero, so the plasmon can be many eV wide, and another zero could have counted. Its energy hasn't been tested against measurement.", "The remaining notes are on the crystal's structure and ground state.", "Ho is calculated as trivalent, with its 4f electrons held in the core, so their moment and levels are left out. Its PAW file is pslibrary's, regenerated with an added f projector that was set by agreement with VASP."], "caution": "The crystal's structure or ground state is in some doubt; see the notes after the results.", "values": {"unscreened_plasma_energy_of_free_electrons_eV": 3.63, "least_unscreened_plasma_energy_over_polarisations_eV": 3.21, "polarisation_of_plasmon_and_onset": "along b", "lowest_plasmon_eV": 16.18, "interband_onset_eV": null, "reflectance_percent": {"450 nm": 40, "550 nm": 43, "633 nm": 47, "650 nm": 48}, "permittivity_at_633_nm": {"ε1": 2.6, "ε2": 16}, "interband_ε2": {"0.5 eV": 36, "0.75 eV": 18, "1 eV": 13, "1.25 eV": 18, "1.5 eV": 17, "2 eV": 15, "3 eV": 12, "5 eV": 9.2}, "colour_CIELAB": {"L*": 72, "a*": 2, "b*": 4, "C*": 4}, "sunlight_absorbed_by_an_opaque_piece_percent": 51, "daylight_through_a_10_nm_film_percent": 33, "width_of_hyperbolic_range_eV": 0.0, "absorption_of_a_small_sphere_in_water_um2_per_um3": {"400 to 700 nm": 16, "700 to 1350 nm": 7.1}, "mean_interband_ε2_from_800_to_2500_nm": 18}, "structure": {"cell": {"a": 6.861, "b": 4.189, "c": 7.207}, "sites": [["Ho", "4c", 0.0081, 0.25, 0.2074], ["Ni", "4c", 0.3085, 0.25, 0.9189], ["Ge", "4c", 0.198, 0.25, 0.5892]], "relaxed_in": "r²SCAN", "starting_structure": "a calculated one from the Materials Project"}, "ground_state": {"method": "r²SCAN", "program": "our DFT code", "energy_above_hull_meV_per_atom": 0, "magnetic_order_without_4f_moments": "none"}, "notes_on_the_results": {"notes": ["The free electrons' plasma energy is 3.63 eV (3.2 along a, 4.3 along b and 3.3 along c). The plasmon is given for light polarised along b, where the crystal conducts best. That polarisation's ε₁ first rises through zero at 1.25 eV, but with an ε₂ of 11 that is too damped to count as a plasmon. The lowest zero that is sharp, or has little loss, is the plasmon at 16.18 eV.", "Up to 8 eV, the mean ε₂ of the transitions between bands has a local peak of 19 at 1.4 eV. For light polarised along b, the ε₂ of the transitions between bands is already over 1 at 0.3 eV, the lowest energy that is looked at, so no onset is given. A clear window, in which it stays under 1 just above the plasmon, is looked for only where the plasmon lies under 5 eV.", "At 633 nm, by axis, ε is −2.6 + 16i along a, 3.6 + 12i along b and 6.6 + 19i along c. Depending on the polarisation, it reflects 54% along a, 40% along b and 48% along c, a contrast of 13 points by the unrounded values.", "The absorption of a small sphere of it in water has no strong, clear peak between 0.5 and 5 eV, but rises to 51 μm² per μm³ by 5 eV. The sphere's plasmon needs ε₁ near −3.5 and a small ε₂.", "From 4.61 eV to 5.98 eV, ε₁ is negative for one polarisation and positive for another, and that is the widest of several such stretches. But to count as hyperbolic it has to be larger in size than ε₂ in both, and no such range is 0.05 eV wide. Within that stretch it comes nearest at 5.04 eV, where ε is −0.95 + 8.6i along a, 1.1 + 9.6i along b and 0.22 + 9.0i along c.", "The remaining notes are on the crystal's structure and ground state.", "Learned potentials relaxed some other structures of this formula and put them higher, and DFT didn't calculate them, so one may still be lower."]}, "run_times": {"this_property": ["Our DFT code, r²SCAN single point with independent-particle optics (12 atoms, 300 k-points, 102 empty bands): 50 min on 4 vCPUs (AMD EPYC)."]}}